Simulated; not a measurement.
{"formula": "Mg5Te4S", "space_group": "P3m1", "property": "large polarons", "method": {"name": "r²SCAN+rVV10, by Fröhlich's model and Feynman's solution of it, from the band masses, the Born charges and the vibrations at Γ, with the response to a field in r²SCAN", "program": "dft", "known_error": "In our tests on six simple semiconductors and halides, the electrons' coupling lay within 20% of the value that follows from measurements in five (listed by Devreese, arXiv:cond-mat/0004497) and was half of it in CuCl (whose measured phonon we took from memory), and holes, edges of d or f bands and compounds of Pb, Bi or Po weren't tested."}, "notes": ["Spin–orbit coupling is left out. Where an edge is made of the levels of Te, other than s levels, it can change that carrier's mass severalfold, and the other values change with the mass.", "Masses are in electron masses, at the polar phonons' energy from each band edge, and α is the Fröhlich coupling. The model leaves out short-range forces, which can trap a carrier whatever its α.", "The remaining notes are on the crystal's structure and ground state.", "The gap in r²SCAN+rVV10 is typically 20 to 30% too narrow, by our tests.", "With spin–orbit coupling a gap in r²SCAN+rVV10 is usually too narrow, so it needn't be nearer the real one than the gap without."], "caution": "Some of these results are doubtful; see the notes after them.", "structure": {"cell": {"a": 4.452, "c": 36.175}, "sites": [["Mg", "1a", 0, 0, 0], ["Mg", "1a", 0, 0, 0.1863], ["Mg", "1a", 0, 0, 0.3727], ["Mg", "1a", 0, 0, 0.5818], ["Mg", "1a", 0, 0, 0.791], ["Mg", "1b", "1/3", "2/3", 0.0814], ["Mg", "1b", "1/3", "2/3", 0.2677], ["Mg", "1b", "1/3", "2/3", 0.4772], ["Mg", "1b", "1/3", "2/3", 0.6864], ["Mg", "1b", "1/3", "2/3", 0.8956], ["Te", "1a", 0, 0, 0.1091], ["Te", "1a", 0, 0, 0.2955], ["Te", "1a", 0, 0, 0.5046], ["Te", "1a", 0, 0, 0.7137], ["Te", "1a", 0, 0, 0.9228], ["Te", "1b", "1/3", "2/3", 0.4], ["Te", "1b", "1/3", "2/3", 0.6092], ["Te", "1b", "1/3", "2/3", 0.8183], ["S", "1b", "1/3", "2/3", 0.0144], ["S", "1b", "1/3", "2/3", 0.2007]], "relaxed_in": "r²SCAN+rVV10", "starting_structure": "a calculated one from the Alexandria database"}, "values": {"electron_frohlich_coupling": 1.01, "electron_polaron_binding_meV": 38, "electron_polaron_mass_m_e": 0.57, "hole_frohlich_coupling": null, "hole_polaron_binding_meV": null, "hole_polaron_mass_m_e": null, "mean_longitudinal_polar_phonon_meV": 37}, "ground_state": {"method": "r²SCAN+rVV10", "program": "dft", "energy_above_hull_meV_per_atom": 50, "magnetic_order": "none"}, "notes_on_the_results": {"notes": ["ε∞ is 4.80 and ε₀ is 7.44, and 1/ε∞ − 1/ε₀, as a mean over directions, is 0.0740. The longitudinal polar modes that screen most lie between 37 and 47 meV.", "Electrons, at Γ: the conductivity mass is 0.46, and α uses ⟨√m⟩² = 0.49. Summed over the polar modes, α is 1.01, and with a mean phonon of 37 meV the length √(ħ/2mω) is 14.6 Å. The polaron is bound by 37.6 meV, and its mass is 0.57. With the band's anisotropy, the coupling adds to the polaron's mass, to first order, as α = 1.18 would in a round band. By direction and band, the masses run from about 0.31 to 2.0 or more, so one mass stands for them only roughly.", "Holes, at Γ: by our interpolation, one of their bands is flat, or curves the other way, in some direction, so no mass is given, and the model isn't applied.", "Each band within 0.12 eV of an edge is calculated out to 0.4 Å⁻¹ from it, and interpolated smoothly between the calculated directions. The conductivity mass is from the carriers' mean squared speed in those bands, by Boltzmann's weights. Their kT is set to two fifths of the phonons' energy, so that a parabolic band's current would be carried at that energy.", "For the coupling and the range of masses, a band is taken as a parabola in each direction, which understates α and the polaron's mass where it flattens further out. Where it doesn't reach the phonons' energy, the parabola is fitted where it comes nearest to that, and is rough. In the coupling, a split-off band counts by its Boltzmann factor at 300 K, or is left out if it's over 0.04 eV away and flat in some direction. A polaron's mass is the conductivity mass times the factor that Feynman's whole solution gives for the ellipsoid that best fits its band.", "The lowest vibration at Γ, at 16 cm⁻¹, is too near zero to tell whether the crystal would distort."]}, "run_times": {"this_property": ["r²SCAN+rVV10 finite-difference Γ-point phonons with their ground state (20 atoms, 36 k-points): 3.6 min on 16 vCPUs (AMD EPYC).", "r²SCAN DFPT permittivity and Born charges with their ground state (20 atoms, 36 k-points, further k-points of its own for the field's response): 85 s on 16 vCPUs (AMD EPYC).", "r²SCAN+rVV10 single point with band energies (20 atoms, 25 k-points, bands at 56 k-points): 29 s on 16 vCPUs (AMD EPYC).", "r²SCAN+rVV10 single point with band energies (20 atoms, 25 k-points, bands at 169 k-points): 54 s on 16 vCPUs (Intel Xeon).", "Together these used 1.7 vCPU-hours."]}}